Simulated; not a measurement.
{"formula": "Ca3Au3Al8", "space_group": "C2/m", "property": "optical response and colour of a metal", "method": {"name": "r²SCAN", "program": "dft", "known_error": "In our tests on 21 metals, its reflectance near 633 nm missed the measured one by 4 percentage points in the median, but by 19 to 28 in copper, TiN and AuAl₂, and in an earlier test by 38 in VN."}, "notes": ["The spectrum is that of independent particles, without local fields or spin–orbit coupling. The free electrons' damping isn't calculated, but taken as 0.1 eV. The transitions between bands are smeared by 0.1 eV, and their lifetimes, which would smooth peaks and dips, are left out.", "A reflectance is a flat surface's at normal incidence, and the colour is that of its mirror reflection in daylight. They and ε are means over polarisations. The film is free-standing and has that mean ε, and the sunlight is AM1.5G. The sphere is far smaller than the wavelength, and a value for a range is a mean over photon energy.", "r²SCAN puts the filled d bands of Au too high, so any transitions from them begin too low, in a true metal by some tenths of an eV.", "The lowest plasmon is taken as the first energy at which ε₁ rises through zero with an ε₂ under 2, or under 5 if that zero is sharp. The strongest peak of energy loss can lie far higher. Over 8 eV ε₁ often grazes zero, so the plasmon can be many eV wide, and another zero could have counted. Its energy hasn't been tested against measurement."], "values": {"unscreened_plasma_energy_of_free_electrons_eV": 4.09, "least_unscreened_plasma_energy_over_polarisations_eV": 3.33, "polarisation_of_plasmon_and_onset": "in the direction in which the crystal conducts best", "lowest_plasmon_eV": 13.6, "interband_onset_eV": null, "reflectance_percent": {"450 nm": 60, "550 nm": 59, "633 nm": 60, "650 nm": 60}, "permittivity_at_633_nm": {"ε1": -4.2, "ε2": 25}, "interband_ε2": {"0.5 eV": 54, "0.75 eV": 37, "1 eV": 35, "1.25 eV": 31, "1.5 eV": 30, "2 eV": 25, "3 eV": 15, "5 eV": 4.7}, "plasmonic_quality_−ε1/ε2_at_633_nm": 0.17, "colour_CIELAB": {"L*": 81, "a*": 2, "b*": 0, "C*": 2}, "sunlight_absorbed_by_an_opaque_piece_percent": 37, "daylight_through_a_10_nm_film_percent": 20, "width_of_hyperbolic_range_eV": 0.0, "absorption_of_a_small_sphere_in_water_um2_per_um3": {"400 to 700 nm": 13, "700 to 1350 nm": 4.5}, "mean_interband_ε2_from_800_to_2500_nm": 36}, "structure": {"cell": {"a": 15.953, "b": 4.423, "c": 9.558, "beta": 126.26}, "sites": [["Ca", "2a", 0, 0, 0], ["Ca", "4i", 0.2891, 0, 0.2899], ["Au", "2c", 0, 0, 0.5], ["Au", "4i", 0.3503, 0, 0.9927], ["Al", "4i", 0.1396, 0, 0.4253], ["Al", "4i", 0.1472, 0, 0.8656], ["Al", "4i", 0.3433, 0, 0.7119], ["Al", "4i", 0.5005, 0, 0.677]], "relaxed_in": "r²SCAN", "starting_structure": "a calculated one from the Alexandria database"}, "ground_state": {"method": "r²SCAN", "program": "dft", "energy_above_hull_meV_per_atom": 49, "magnetic_order": "none"}, "notes_on_the_results": {"notes": ["The free electrons' plasma energy is 4.09 eV (5.1 along b, 3.6 at 24° from c and 3.3 at 12° from a). The plasmon is given for light polarised in the direction in which the crystal conducts best. With the transitions between bands, the lowest plasmon lies at 13.60 eV, where that polarisation's ε₁ rises through zero and ε₂, with the free electrons' part, is 0.61.", "For light polarised in the direction in which the crystal conducts best, the ε₂ of the transitions between bands is already over 1 at 0.3 eV, the lowest energy that is looked at, so no onset is given. A clear window, in which it stays under 1 just above the plasmon, is looked for only where the plasmon lies under 5 eV.", "At 633 nm, depending on the polarisation, the reflectance runs from 56 to 65%, a contrast of 9 points.", "The absorption of a small sphere of it in water has no strong, clear peak between 0.5 and 5 eV, but rises to 113 μm² per μm³ by 5 eV. The sphere's plasmon needs ε₁ near −3.5 and a small ε₂.", "From 0.54 eV to 1.80 eV, ε₁ is negative for one polarisation and positive for another. But to count as hyperbolic it has to be larger in size than ε₂ in both, and no such range is 0.05 eV wide. Within that stretch it comes nearest at 0.92 eV, where ε is −25 + 36i along b and 19 + 34i at 25° from a."]}, "run_times": {"this_property": ["r²SCAN single point with independent-particle optics (14 atoms, 240 k-points, 120-point k-mesh for the optics, 151 bands, k·p interpolation between the k-points): 54 s on 16 vCPUs (AMD EPYC)."]}}